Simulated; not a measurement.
{"formula": "Cu2MgAlS4", "space_group": "I-42m", "property": "electric field gradients and quadrupole couplings", "method": {"name": "r²SCAN", "program": "dft", "known_error": "In our tests on 74 crystals, none a known magnet or with a U, 83 quadrupole couplings lay typically 10% from the measured ones, but small ones can be far off, and in four salts with nearly degenerate d orbitals Fe's Mössbauer splittings were mostly 1.6 to 3 times too large."}, "notes": ["The gradients are for atoms at rest. Vzz is the tensor's principal value of largest size. A coupling is the size of eQVzz/h, for the isotope's tabulated quadrupole moment Q (Stone, IAEA, INDC(NDS)-0833, 2021).", "The gradients are those of the magnetic state, whose order, uneven filling of the orbitals or slight distortion can give a site a gradient or an asymmetry that the structure's symmetry forbids. Where it makes a site's atoms differ, the largest is given. An NQR line leaves out the hyperfine field of that order, which would split it."], "caution": "Some of these results are doubtful; see the notes after them.", "structure": {"cell": {"a": 5.362, "c": 10.728}, "sites": [["Cu", "4d", 0, 0.5, 0.25], ["Mg", "2a", 0, 0, 0], ["Al", "2b", 0, 0, 0.5], ["S", "8i", 0.2361, 0.2361, 0.3713]], "relaxed_in": "r²SCAN", "starting_structure": "a calculated one from the Alexandria database"}, "values": {"sites": {"Cu": {"Vzz_1e21_V_per_m2": 2.74, "asymmetry": 0.0, "Vzz_axis": "along c", "isotope": "63Cu", "quadrupole_coupling_size_MHz": 14.6, "highest_NQR_line_MHz": 7.28}, "Mg": {"Vzz_1e21_V_per_m2": 0.4, "asymmetry": 0.0, "isotope": "25Mg", "quadrupole_coupling_size_MHz": 1.93, "highest_NQR_line_MHz": 0.58}, "Al": {"Vzz_1e21_V_per_m2": -0.49, "asymmetry": 0.0, "isotope": "27Al", "quadrupole_coupling_size_MHz": 1.74, "highest_NQR_line_MHz": 0.522}, "S": {"Vzz_1e21_V_per_m2": -4.47, "asymmetry": 0.16, "isotope": "33S", "quadrupole_coupling_size_MHz": 7.5, "highest_NQR_line_MHz": 3.77}}}, "ground_state": {"method": "r²SCAN", "program": "dft", "energy_above_hull_meV_per_atom": 40, "magnetic_order": "ferromagnetic", "kind_of_order_is_decided_in_this_method": false}, "notes_on_the_results": {"notes": ["By Löwdin's projections, Cu's d orbitals hold 9.67 electrons, and dxy + dx²−y² − (dxz + dyz)/2 − dz² is +0.08, with z along the axis of Vzz. These counts move charge from anions to cations, so they compare only between sites with like neighbours, and to about 0.03 electron. A positive imbalance makes Vzz more positive, but uneven p orbitals, which aren't counted, often outweigh it.", "At Mg, Al and S, a coarser mesh of k-points may change the gradient by up to a quarter, or by 0.04 × 10²¹ V/m² where it is small.", "The remaining notes are on the crystal's structure and ground state.", "The magnetic order is undecided, since the lowest states are too close to rank with confidence. DFT often gives a metal weak moments that the real one lacks, so this one's may not be real."]}, "run_times": {"this_property": ["r²SCAN single point with electric field gradients, 2 runs (8 atoms, spin-polarised): 30 s (1,152 k-points) and 89 s (15×15×15 k-mesh) on 16 vCPUs (AMD EPYC).", "r²SCAN single point (8 atoms, 600 k-points, spin-polarised): 62 s on 4 vCPUs (AMD EPYC).", "Together these used 36 vCPU-minutes."]}}